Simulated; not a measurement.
{"formula": "Co2Ir3Pt2", "space_group": "Cmmm", "property": "Bader charges", "method": {"name": "r²SCAN, with Bader's analysis of the density", "program": "our DFT code", "known_error": "In our tests on over 100 crystals, our DFT code's and VASP's mean charges of an element differed by 0.01 e in the median, and by about 0.3 e at most, in perchlorates, where our DFT code's match a calculation with all the electrons."}, "notes": ["Sites are numbered by element in the order of the structure's list, and are given only where an element's atoms differ by 0.05 e or more.", "A Bader charge is not an oxidation state: in a salt it's usually smaller, and in an alloy it also counts how the atoms share the space.", "Our own script averages the atoms' charges, and gives any maximum of the density on a bond between two like atoms of a non-metal or metalloid to those atoms.", "Electrons between the atoms, as in an electride, count as an atom's unless the density has a maximum there.", "The values leave out spin–orbit coupling.", "The remaining notes are on the crystal's structure and ground state.", "r²SCAN puts the magnetic metals Cr, Fe and Co too low in energy beside many of their compounds, so one that has been made can seem unstable, most of all where that element is among its competing phases.", "r²SCAN can give a metal moments that are too large, or that the real one lacks, and can choose the wrong order."], "caution": "The crystal's structure or ground state is in some doubt; see the notes after the results.", "values": {"mean_charges_e": {"Co": 0.55, "Ir": -0.16, "Pt": -0.3}, "charges_of_unlike_sites_e": {"Ir1": 0.03, "Ir2": -0.26}, "mean_basin_volumes_Å3": {"Co": 9.7, "Ir": 14.7, "Pt": 16.8}}, "structure": {"cell": {"a": 2.693, "b": 26.785, "c": 2.693}, "sites": [["Co", "4i", 0, 0.139, 0], ["Ir", "2a", 0, 0, 0], ["Ir", "4j", 0, 0.4284, 0.5], ["Pt", "4j", 0, 0.2942, 0.5]], "relaxed_in": "r²SCAN", "starting_structure": "a calculated one from the Alexandria database"}, "ground_state": {"method": "r²SCAN", "program": "our DFT code", "energy_above_hull_meV_per_atom": 81, "magnetic_order": "antiferromagnetic", "kind_of_order_is_decided_in_this_method": false}, "notes_on_the_results": {"notes": ["The remaining notes are on the crystal's structure and ground state.", "The magnetic order is undecided, since the lowest states are too close to rank with confidence."]}, "run_times": {"this_property": ["Our DFT code, r²SCAN single point with Bader charges (14 atoms, 432 k-points, spin-polarised): 61 s on 16 vCPUs (Intel Xeon)."]}}